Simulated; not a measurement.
{"formula": "Fe(CO3)2", "space_group": "P-3", "property": "magnetic ground state among collinear orders", "method": {"name": "r²SCAN+U+rVV10 (U = 2.5 eV on Fe)", "program": "dft", "known_error": "On oxides and halides with a U in our tests, it told rightly whether a magnet has a net moment or is an antiferromagnet in 158 of 184, missed measured ordered moments by 0.3 μB on average, and gave an order to 10 of 11 that really have none. Its competing phases and elements may have used any of our builds. Put on one zero, their energies agreed within 0.13 meV per atom in nine of ten, but about one magnetic run in fifty ended in another state."}, "notes": ["The moments are spins alone, and a site's is that within a sphere whose radius is about 0.4 of its atom's shortest bond."], "caution": "Some of these results are doubtful; see the notes after them.", "structure": {"cell": {"a": 4.655, "c": 4.909}, "sites": [["Fe", "1a", 0, 0, 0], ["C", "2d", "1/3", "2/3", 0.2308], ["O", "6g", 0.0727, 0.381, 0.2312]], "relaxed_in": "r²SCAN+U+rVV10 (U = 2.5 eV on Fe)", "starting_structure": "a calculated one from the Materials Project"}, "values": {"magnetic_order": "antiferromagnetic", "kind_of_order_is_decided_in_this_method": false, "net_moment_μB_per_formula_unit": 0.0, "site_moments_μB": {"Fe": [3.91, -3.91]}, "list_of_orders_from_another_structure_or_filling": [{"order": "the ground state's order (spins opposed in none of the Fe–Fe pairs at 4.65 Å and all at 4.90 Å)", "energy_meV_per_magnetic_atom": -0.2}, {"order": "spins opposed in none of the Fe–Fe pairs at 4.65 Å and half at 4.90 Å", "energy_meV_per_magnetic_atom": -0.1}, {"order": "parallel spins", "energy_meV_per_magnetic_atom": 0}, {"order": "spins opposed in 2/3 of the Fe–Fe pairs at 4.65 Å and half at 4.90 Å", "energy_meV_per_magnetic_atom": 42}]}, "ground_state": {"method": "r²SCAN+U+rVV10", "program": "dft", "energy_above_hull_meV_per_atom": 100}, "notes_on_the_results": {"notes": ["By their coarse meshes of k-points, the list's energies can be several meV off.", "The runs in the list of orders had another structure, spin state or filling of the orbitals than the ground state, so their energies don't measure the coupling of its spins.", "The crystal's relaxation moved far from the starting structure.", "The crystal's relaxation began in space group P-1 with 36 atoms in the primitive cell, and ended within 0.03 Å of the higher symmetry of space group P-3.", "The magnetic order is undecided, since the lowest states are too close to rank with confidence. One of them has a net moment of 4.0 μB per formula unit, and the values are for another. Spins are parallel out to 4.65 Å, and opposed in all of the Fe–Fe pairs at 4.91 Å and in all at 6.77 Å. The spins form alternating (001) layers, 4.9 Å apart.", "This is the lowest state found from 28 collinear starts. The list's distances and energies, per Fe, are from rougher runs with fewer k-points, on one structure close to the final one. With the two compared states relaxed and with the full k-points, this state lies 0.2 meV per Fe below parallel spins. The list leaves out further states, from +75 up.", "Parallel spins gain 80 meV per Fe in another structure, to which an opposed order led, and the comparison allows for that.", "The electrons with a U may settle in several states, and this is the lowest that a search found in this cell.", "The ground state's Fermi level lies about 0.4 eV below a gap of about 1.6 eV, with 2 holes between them for every 18 atoms.", "The crystal comes out as a metal with its U, which suits insulators: a U favours moments, and an order of charges or orbitals that would open a gap can be missed."]}}